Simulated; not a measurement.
{"formula": "Ca2PuO4", "space_group": "Pbam", "property": "relaxed structure and formation energy", "method": {"name": "r²SCAN+U (U = 1 eV on Pu)", "program": "dft", "known_error": "On 18 oxides and halides of Np and Pu in our tests, each left out of the fit of its elements' energies, it missed measured formation enthalpies by 0.04 eV per atom on average, but, partly against estimated enthalpies, it put some halides 0.05 to 0.27 too low."}, "notes": ["A learned potential took the relaxation's first steps, and DFT finished it. No distortion of lower symmetry was looked for, except any that an order of spins or orbitals brings, so the crystal may be unstable against one.", "The values with spin–orbit coupling rest on a further run, with no atom moved and the spins started along c. All the others leave it out.", "The hull is built from a list of measured and predicted phases of these elements, in the same method. Most of those were relaxed by a learned potential and then loosely by DFT, which in a few left the potential's cell as it was.", "The energies of the metals with a U, and of O₂, F₂ and Cl₂, each have a shift that is fitted to measured formation enthalpies.", "The density takes Pu's mass number as 244.", "A label such as O1 counts that element's sites, in the structure's order.", "The formation energy is relative to fcc Ca, Pu's fitted energy and O₂'s fitted energy.", "Our list of phases has no other structure of this formula, so none was compared.", "The moments on plutonium are the spins alone, without the orbital moment, which opposes the spin and is usually as large or larger. The real moments on plutonium, and their order, may be quite different, or they may vanish.", "Plutonium has no stable isotope, so this crystal is radioactive.", "Its gap is called direct or indirect in the zone of the magnetic cell, which is twice as large as the crystal's primitive cell and folds its bands.", "The formation energy isn't corrected for spin–orbit coupling.", "In our tests on NpO₂ and PuO₂, the gap in r²SCAN+U was 0.9 to 1.4 eV too narrow (against the measured gaps in McCleskey et al., J. Appl. Phys. 113, 013515, 2013).", "r²SCAN+U can choose the wrong magnetic order, or give one to a crystal that really has none."], "caution": "Some of these results are doubtful; see the notes after them.", "values": {"formation_energy_eV_per_atom": -3.389, "energy_above_hull_meV_per_atom": 40, "band_gap_eV": 2.01, "gap_is_direct": false, "least_direct_gap_eV": 2.05, "density_g_per_cm3": 6.43, "volume_Å3_per_atom": 14.33, "magnetic_order": "antiferromagnetic", "kind_of_order_is_decided_in_this_method": true, "net_moment_μB_per_formula_unit": 0.0, "band_gap_with_spin_orbit_eV": 1.98, "dimensions_of_bonding": 3, "is_polar": false, "nearest_neighbours_Å": {"Pu–O": 2.19, "Ca–O": 2.31}, "neighbours": {"Ca": "7 O (6 at 2.31 to 2.47 and 1 at 2.96 Å)", "Pu": "6 O (2 at 2.19 and 4 at 2.27 Å) [PuO₆ octahedron, angles 79 to 101°]", "O1": "2 Pu at 2.27 Å and 3 Ca (1 at 2.31, 1 at 2.47 and 1 at 2.96 Å)", "O2": "1 Pu at 2.19 Å and 4 Ca (2 at 2.42 and 2 at 2.44 Å)"}, "shortest_distances_of_other_pairs_Å": {"Ca–Ca": 3.23, "Pu–Pu": 3.49, "Ca–Pu": 3.56}, "lowest_mixture_of_other_formulas": [{"formula": "CaO", "space_group": "Fm-3m", "share_of_atoms": 0.571, "formation_energy_eV_per_atom": -3.293, "structure_is_from": "the Materials Project"}, {"formula": "PuO2", "space_group": "Fm-3m", "share_of_atoms": 0.429, "formation_energy_eV_per_atom": -3.613, "structure_is_from": "the Materials Project"}], "energy_above_that_mixture_meV_per_atom": 40}, "structure": {"cell": {"a": 5.804, "b": 9.904, "c": 3.49}, "sites": [["Ca", "4g", 0.0612, 0.3213, 0], ["Pu", "2b", 0, 0, 0.5], ["O", "4g", 0.2399, 0.0413, 0], ["O", "4h", 0.1518, 0.798, 0.5]], "relaxed_in": "r²SCAN+U (U = 1 eV on Pu)", "before_relaxation": {"source": "a calculated one from the Alexandria database", "space_group": "Pbam", "cell": {"a": 5.838, "b": 10.027, "c": 3.48}, "sites": [["Ca", "4g", 0.0622, 0.3214, 0], ["Pu", "2b", 0, 0, 0.5], ["O", "4g", 0.2386, 0.0417, 0], ["O", "4h", 0.1479, 0.8, 0.5]]}}, "notes_on_the_results": {"notes": ["Through its 7 O, Ca shares faces with 2 Ca, edges with 3 Ca and 4 Pu, and corners with 6 Ca and 2 Pu. Through its 6 O, Pu shares edges with 8 Ca and 2 Pu, and corners with 4 Ca.", "Occupations of the f shells' natural orbitals, out of 1 for each spin, with U = 1 eV on Pu: Pu, majority 0.99 × 4, 0.20, 0.15, 0.13 and minority 0.14, 0.11, 0.10, 0.05, 0.04 × 2, 0.01. These 5f orbitals are found without spin–orbit coupling, which would mix them, so the real states are combinations of them.", "The electrons with a U may settle in several states, and this is the lowest that a search found in this cell."]}, "run_times": {"relaxation_and_ground_state": ["The learned potential PET-OMat, first guess at the structure, which DFT may not use (14 atoms): 7 s on 4 vCPUs (AMD EPYC).", "r²SCAN+U single point, 16 runs (spin-polarised): from 27 s (14 atoms, 30 k-points, light settings) to 1.9 min (28 atoms, 18 k-points, light settings) on 4 vCPUs (Intel Xeon), summing to 14 min.", "r²SCAN+U single point, 3 runs (spin-polarised): from 36 s (14 atoms, 192 k-points) to 54 s (28 atoms, 96 k-points) on 16 vCPUs (Intel Xeon), summing to 2.3 min.", "r²SCAN+U search for the lowest filling of the orbitals, 2 runs (spin-polarised, light settings): 35 s (28 atoms, 12 k-points) and 2.4 min (14 atoms, 18 k-points) on 4 vCPUs (Intel Xeon).", "r²SCAN+U relaxation, 3 runs (spin-polarised): from 63 s (14 atoms, 48 k-points, 6 steps) to 4.0 min (28 atoms, 96 k-points, 4 steps) on 16 vCPUs (Intel Xeon), summing to 7.5 min.", "r²SCAN+U single point with band energies, 3 runs (28 atoms, spin-polarised): from 50 s (18 k-points, bands at 12 k-points) to 1.9 min (96 k-points, bands at 54 k-points) on 16 vCPUs (Intel Xeon), summing to 4.2 min.", "r²SCAN+U+SOC single point with band energies (28 atoms, 18 k-points, bands at 12 k-points): 5.3 min on 16 vCPUs (Intel Xeon).", "Together these used 6.3 vCPU-hours."]}}